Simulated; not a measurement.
{"formula": "Sr5Se4S", "space_group": "I4/mmm", "property": "spin–orbit splittings at the band edges", "method": {"name": "r²SCAN with spin–orbit coupling", "program": "dft", "known_error": "In our tests on 11 semiconductors with no atom heavier than tellurium, r²SCAN's split-off energies were typically 5% under the measured ones (in Carrier and Wei, arXiv:cond-mat/0403409), while its gaps are usually too narrow, and its spin splittings have had only one test against measurement (Sakano et al., arXiv:1205.3005)."}, "notes": ["The bands, and so the gap, were made self-consistent with spin–orbit coupling, with no atom moved.", "The crystal has an inversion, which with time reversal keeps every level twofold, so no band's spins are split.", "Coordinates of k are in the reciprocal axes of the conventional cell.", "The remaining notes are on the crystal's structure and ground state.", "The gap in r²SCAN+rVV10 is typically 20 to 30% too narrow, by our tests."], "caution": "Some of these results are doubtful; see the notes after them.", "structure": {"cell": {"a": 4.384, "c": 30.978}, "sites": [["Sr", "2a", 0, 0, 0], ["Sr", "4e", 0, 0, 0.1998], ["Sr", "4e", 0, 0, 0.4022], ["Se", "4e", 0, 0, 0.0992], ["Se", "4e", 0, 0, 0.3008], ["S", "2b", 0, 0, 0.5]], "relaxed_in": "r²SCAN+rVV10", "starting_structure": "a calculated one from the Alexandria database"}, "values": {"r²SCAN_gap_without_the_coupling_eV": 2.65, "r²SCAN_gap_with_the_coupling_eV": 2.52, "valence_top_at": "Γ", "conduction_bottom_at": "zone-boundary point k = (0, 0, 1)", "valence_spin_splitting_meV": 0, "valence_spin_splitting_coefficient_α_eV_Å": 0, "conduction_spin_splitting_meV": 0, "conduction_spin_splitting_coefficient_α_eV_Å": 0}, "ground_state": {"method": "r²SCAN+rVV10", "program": "dft", "energy_above_hull_meV_per_atom": 7, "magnetic_order": "none"}, "notes_on_the_results": {"notes": ["Without the coupling, the valence edge at Γ has three levels within 33 meV. With it, the second pair of levels there lies 33 meV lower than the first, and the third 282 meV lower. The closest fit to one threefold level has a split-off energy of 264 meV. That doesn't count as a value, since without the coupling another level lies only 248 meV beyond them, and may be among those pairs.", "Without the coupling, the conduction edge isn't a threefold level that lies clear of the other bands, so it gets no split-off energy."]}, "run_times": {"this_property": ["r²SCAN single point, 2 runs (10 atoms): 8 s (49 k-points) and 16 s (144 k-points) on 4 vCPUs (AMD EPYC).", "r²SCAN single point with band energies, 2 runs (10 atoms, 49 k-points): 11 s (bands at 10 k-points) and 12 s (bands at 33 k-points) on 4 vCPUs (AMD EPYC).", "r²SCAN+SOC single point with band energies (10 atoms, 49 k-points, with a search for the band edges over many further k-points): 18 s on 16 vCPUs (AMD EPYC).", "Together these used 7.9 vCPU-minutes."]}}